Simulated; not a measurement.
{"formula": "Na3Pa2PuTe6", "space_group": "C2/m", "property": "orbital make-up of the electronic states", "method": {"name": "r²SCAN+rVV10, with Löwdin's projections of the states", "program": "our DFT code", "known_error": "In our tests on 61 crystals, our DFT code and VASP agreed within 0.05 eV on a centre and 1 point on a share nine times in ten, but another choice of orbitals often changes a share by 10 to 60% of itself, and typically moves a centre by 0.1 eV, or by 0.3 for an early metal's d and 0.7 for a metal's p."}, "notes": ["Our DFT code projects the states on free atoms' orbitals, made orthogonal by Löwdin's method, and our own script averages over energy, so counts and shares are approximate.", "A shell's centre is the mean energy of the middle 80% of its filled states, over all its element's atoms, and its marks are the means around their 10% and 90% points. Its count includes its share of the bonds, so a formally empty shell has one too.", "Energies are from the valence-band top, and states are counted down to −12 eV, or −17 for Pa 6d, Pu 6d, Te 5s and Te 5p. A shell may have gaps between its marks, so its centre is a mean and needn't be a level. Weight in a distant band can pull a mark far out, and the centre too.", "In reality the 5f states of Pa and Pu are much changed by spin–orbit coupling and by correlation, which are left out, so their figures are only a rough guide.", "The shares of the highest filled and the lowest empty state are means over any states that are degenerate with them. Those within 0.3 eV can differ, since a flatter band nearby can outweigh that state.", "The rest of the states lies in shells that aren't named, such as most elements' outer s, or in no orbital, as between the atoms. Most metals' empty p shells aren't projected on, so their neighbours' counts and shares take in part of that weight.", "The d shells of Pa and Pu are wide enough to take in part of the neighbours' states, so their weight in the filled states can be too high.", "These states are calculated without spin–orbit coupling, which would split Te 5p.", "The remaining notes are on the crystal's structure and ground state.", "Few compounds of Pa have been made, so a missing competing phase is likelier than usual.", "A partly filled 5f shell has several states in r²SCAN, and a calculation can end in one that is up to 0.1 eV per atom above the lowest, with another gap and another ranking of the magnetic orders.", "The ground state's moments on protactinium and plutonium are the spins alone, without the orbital moments that spin–orbit coupling brings. The real moments on protactinium and plutonium, and their order, may be quite different, or they may vanish.", "The ground state's band edges weren't searched for again with spin–orbit coupling, so its gap with that may be too wide. The ground state's two gaps alone don't show whether spin–orbit coupling has inverted the bands.", "r²SCAN+rVV10 can choose the wrong magnetic order, or give one to a crystal that really has none."], "caution": "The crystal's structure or ground state is in some doubt; see the notes after the results.", "values": {"filled_shells": {"Pa 6d": {"electrons_per_atom": 2.6, "centre_eV": null, "lower_mark_eV": null, "upper_mark_eV": -0.8}, "Pa 5f": {"electrons_per_atom": 1.9, "centre_eV": -0.79, "lower_mark_eV": -3.0, "upper_mark_eV": -0.1}, "Pu 6d": {"electrons_per_atom": 2.0, "centre_eV": null, "lower_mark_eV": null, "upper_mark_eV": -1.5}, "Pu 5f": {"electrons_per_atom": 5.6, "centre_eV": -0.71, "lower_mark_eV": -1.6, "upper_mark_eV": -0.2}, "Te 5s": {"electrons_per_atom": 1.6, "centre_eV": -11.48, "lower_mark_eV": -11.8, "upper_mark_eV": -10.6}, "Te 5p": {"electrons_per_atom": 4.5, "centre_eV": -3.11, "lower_mark_eV": -4.3, "upper_mark_eV": -2.2}}, "shares_within_0.3_eV_of_the_valence_band_top_percent": {"Pa 5f": 50, "Pu 5f": 29, "Pa 6d": 12, "Pu 6d": 3, "Te 5p": 3, "the rest": 2}, "shares_within_0.3_eV_of_the_conduction_band_bottom_percent": {"Pa 5f": 71, "Pu 5f": 9, "Pa 6d": 8, "Pu 6d": 5, "Te 5p": 5, "the rest": 2}, "shares_of_the_highest_filled_state_percent": {"Pa 5f": 36, "Pu 5f": 33, "Pa 6d": 19, "Te 5p": 6, "Pu 6d": 3, "Te 5s": 1, "the rest": 2}, "shares_of_the_lowest_empty_state_percent": {"Pa 5f": 70, "Pu 6d": 15, "Pa 6d": 6, "Te 5p": 5, "Te 5s": 1, "the rest": 3}}, "structure": {"cell": {"a": 7.605, "b": 13.172, "c": 8.007, "beta": 108.46}, "sites": [["Na", "2a", 0, 0, 0], ["Na", "4g", 0, 0.3353, 0], ["Pa", "4h", 0, 0.1668, 0.5], ["Pu", "2d", 0, 0.5, 0.5], ["Te", "4i", 0.2426, 0, 0.7434], ["Te", "8j", 0.2504, 0.3307, 0.7433]], "relaxed_in": "r²SCAN+rVV10", "starting_structure": "a calculated one from the Alexandria database"}, "ground_state": {"method": "r²SCAN+rVV10", "program": "our DFT code", "energy_above_hull_meV_per_atom": 13, "magnetic_order": "antiferromagnetic", "kind_of_order_is_decided_in_this_method": false}, "notes_on_the_results": {"notes": ["Part of Pa 6d lies far down, among the s bands, which pull its lower mark down to −10.4 eV, and can pull its centre too, which comes out at −3.84 eV, so neither is given as a value.", "Part of Pu 6d lies far down, among the s bands, which pull its lower mark down to −11.5 eV, and can pull its centre too, which comes out at −4.35 eV, so neither is given as a value.", "The remaining notes are on the crystal's structure and ground state.", "The magnetic order is undecided, since the lowest states are too close to rank with confidence.", "In r²SCAN+rVV10, a gap as narrow as this crystal's is often half the real one, or less."]}, "run_times": {"this_property": ["Our DFT code, r²SCAN+rVV10 single point with density of states (24 atoms, 75 k-points, 324-point k-mesh for the density of states, spin-polarised): 6.9 min on 16 vCPUs (Intel Xeon)."]}}